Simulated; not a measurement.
{"what": "the Si 2p and O 1s XPS lines at a defect", "defect": "a vacancy of O", "passivant": "H", "place": "0.3 Å into the amorphous Si₄O₅N₂ from interface 1, Si(001) under Si₄O₅N₂", "stack": "Si₄O₅N₂ on Si(001)", "series": ["XPS lines: the passivants of one O vacancy (at O224, a vacancy of O) in a stack of Si₄O₅N₂ on Si(001), by the passivant"], "model": "The clean cell has 236 atoms and is 11.5 × 11.5 Å in the plane. It repeats 18 Å of Si and 11 Å of amorphous Si₄O₅N₂, with no vacuum. In the plane the Si has r²SCAN's lattice constant (a = 5.444 Å). The film is one small, fully bonded network of about 2.4 g/cm³, which stands in for the glass. The channel's atoms with one, two and three bonds to O or N number 4, 4 and 1 at interface 1, and 4, 5 and 3 at interface 2. The cell is one of 48 networks that were annealed by switching bonds under a model of springs, with six H atoms on chosen sorts of site. The learned potential PET-MAD relaxed the lowest, and r²SCAN chose among eight for a low energy, a clean gap, a small field in the channel and a usual density. The cell was aged until 47 anneals and pushes with PET-MAD proposed nothing that r²SCAN put 0.01 eV lower. r²SCAN then relaxed its atoms and its period. A real interface has many local structures, and this is only one.", "method": "XPS binding energies by ΔSCF in VASP 6.6.1, with plane waves to 420 eV and PAW potentials, in the screened hybrid HSE06, the meta-GGA r²SCAN and the GGA PBEsol, each self-consistent. A binding energy is the total energy with one core electron taken from one atom, less the ground state's, with the atoms held. The valence electrons relax about the hole. The hole is spherical and has no spin, and the other core electrons are frozen, so there are no multiplets, spin–orbit splittings, satellites or widths. The structures were relaxed beforehand in our DFT code's HSE06. The runs have the one k-point (¼, ¼, ¼). The electron leaves the cell, and the hole's periodic images are removed by this study's own solution of Komsa and Pasquarello's model, with the layers' calculated optical permittivities. That leaves a lone hole at its nearest interface, with the thick layer on each side going on for ever, and with any layer of under 8.5 Å between them as it is. No layer has free carriers. The defect has the lowest form that a search found near its site, from starts that were built by rule or proposed by learned potentials. It's named as it was built, and its bonds show what it became. Only a few of the added and near atoms have a hole. Most near ones were picked for a bond to an added atom or for the largest change of their potential in our DFT code, so they aren't typical. Each charge has the spin that a search for lower electronic states found in our DFT code, and keeps it with the hole. Of the charges that stayed at the defect, those given are up to three that HSE06 has lowest as the Fermi level crosses the gap of Si, with the one at its top, and the neutral one of a bare O vacancy. None under −4 was tried, and those over +4 only for some impurities and added protons. The defect's own images are removed by that model too, with static permittivities, and its cell is lined up with the clean stack at the far atoms. The PAW files are H, N, O and Si_GW. VASP's warning from BRMIX comes once, as a charged cell's run starts from neutral atoms' densities, and is harmless there. Where mixing didn't settle, a run went on by direct minimisation, and any error from FEXCP is that first try's.", "known_errors": "Against measurements, this study's HSE06 values (r²SCAN's at metals) were off on average by 0.32 eV (28.4%) in 55 shifts of atoms at interfaces or defects (with the right sign in 50 of the 51 of 0.3 eV or more), 0.33 eV (12.1%) in 16 shifts between layers (with the right sign in 16 of the 16 of 0.3 eV or more) and 0.42 eV (42% of a typical shift of 1 eV) in 38 lines counted from another element's or from a metal's Fermi level. Our marks are 25% with nine right signs in ten for each of the first two groups, and 0.5 eV for the third. By those, the first misses. Without GeO₂'s values, whose miss led us to change Ge's PAW file, the first group was 0.29 eV (26.6%) off, and the first misses. 49 more measured values have no calculated one. A measured peak's assignment to a bonding is itself often inferred, and some were measured on another shell, as Ga's and Ge's 3d. Of the shifts in the first two groups, Si's 36 were 0.20 eV (10.8%) off; O's 12 were 0.50 eV (32.1%) off. As a test of the frozen core, HSE06's shifts between gas molecules were set against all-electron ΔSCF in PySCF: Si 2p was, on average over 5 shifts, 0.26 eV (12%) too large; O 1s was, on average over 15 shifts, 0.02 eV (1%) off. In r²SCAN, a cell of twice the area moved six shifts in three clean stacks by up to 0.04 eV (4% of a shift of 1 eV), and a 4 × 4 mesh of k-points by up to 0.01. A shift between two layers includes this model's interface dipole. Its error can only be judged from the band offsets, which have the functional's own error too. Over this study's defects the size checks average 0.02, 0.03 and 0.07 eV at charges 0, ±1 and ±2 (about 9, 3 and 6% of the initial-state changes), though far-reaching forms have none. At ±3 and ±4, where few have one, the correction for the defect's images averages 0.4 eV (25%). No higher charge has one, so those are the least sure. ", "notes": ["An unpaired electron splits the lines of the atoms that it lies on, and the values are of the mean.", "No value is given where it wasn't run, as r²SCAN's hole had drawn electrons into an empty level. That is so in HSE06 for Si110 in charge 0.", "No value is given where the hole pulls an empty level under the filled ones, and draws electrons into it, which sudden photoemission need not do. That is so in r²SCAN and PBEsol for Si110 in charge 0."], "conventions": "A shift is positive where the binding energy is higher, and counts from a layer's mean line in the clean stack: Si 2p from that of the Si and O 1s from that of the amorphous Si₄O₅N₂. A mean line is that of the layer's regular inner atoms, with their mean initial state and the mean screening of up to three of them. A shift's initial-state part is that of the core's Kohn–Sham level in the ground state, and its final-state part is the rest, which comes from how the hole is screened. Each binding energy is calculated as a difference from the same line in a gas, and put on an absolute scale by the measured Si 2p at 107.3 eV in SiH₄ (as given in Ozaki, arXiv:1607.05544, 2016) and O 1s at 539.9 eV in H₂O (as given in Huang, J. Chem. Theory Comput., 20, 7990, 2024). A shift uses no measured value. The valence edge of Si is its bulk's, at the layer's middle in the clean stack, in each functional's own bands, and a crystal's includes spin–orbit coupling. Its distance from this cell's last filled level is our DFT code's, with r²SCAN's for PBEsol. A measurement from the Fermi level is higher by that level's height over the edge. An IAO charge is an atom's charge in our DFT code's intrinsic atomic orbitals, in HSE06, without the hole. Atoms keep their numbers in the clean stack. A depth counts from the plane that divides two layers, which an interface's own atoms can lie on either side of. Both interfaces are Si(001) under Si₄O₅N₂. Added atoms follow the last. A change is an atom's binding energy with the defect, less its own in the clean stack. Places in Å count from the defect's centre, with z across the layers.", "mean_lines_of_the_clean_stack": [{"line": "Si 2p", "layer": "Si", "inner_atoms": 81, "of_which_a_hole_counts_in_the_mean": 1, "shift_eV": "the zero", "Si 2p binding energy from the valence edge of Si, eV": {"HSE06": 99.16, "r²SCAN": 99.3, "PBEsol": 99.62}, "standard_deviation_of_their_initial_state_shifts_in_PBEsol_eV": 0.12, "slope_of_the_layer's_initial_state_shifts_along_z_in_PBEsol_eV_per_nm": 0.03, "part of the line that is screening by the other layers, in the continuum model, eV": 0.02}, {"line": "Si 2p", "layer": "amorphous Si₄O₅N₂", "inner_atoms": 14, "of_which_a_hole_counts_in_the_mean": 3, "shift_eV": {"HSE06": 3.64, "r²SCAN": 3.76, "PBEsol": 3.39}, "Si 2p binding energy from the valence edge of Si, eV": {"HSE06": 102.8, "r²SCAN": 103.06, "PBEsol": 103.01}, "standard_deviation_of_their_initial_state_shifts_in_PBEsol_eV": 0.24, "slope_of_the_layer's_initial_state_shifts_along_z_in_PBEsol_eV_per_nm": -0.26, "part of the line that is screening by the other layers, in the continuum model, eV": -0.2}, {"line": "O 1s", "layer": "amorphous Si₄O₅N₂", "inner_atoms": 17, "of_which_a_hole_counts_in_the_mean": 3, "shift_eV": "the zero", "O 1s binding energy from the valence edge of Si, eV": {"HSE06": 532.01, "r²SCAN": 532.35, "PBEsol": 532.5}, "standard_deviation_of_their_initial_state_shifts_in_PBEsol_eV": 0.14, "slope_of_the_layer's_initial_state_shifts_along_z_in_PBEsol_eV_per_nm": -0.26, "part of the line that is screening by the other layers, in the continuum model, eV": -0.19}], "the_same_atoms_in_the_clean_stack": [{"atom": "Si110", "place": "1.1 Å into the Si from interface 1", "bonds_angstrom": {"O224": 1.648, "Si101": 2.339, "Si102": 2.379, "Si109": 2.507}, "iao_charge": 0.55, "Si 2p shift, eV": {"HSE06": 1.04, "r²SCAN": 1.05, "PBEsol": 0.93}, "parts_of_PBEsol's_shift_eV": {"initial_state": 0.66, "final_state": 0.27}}, {"atom": "Si169", "place": "1.7 Å into the amorphous Si₄O₅N₂ from interface 1", "bonds_angstrom": {"O224": 1.609, "O223": 1.637, "O206": 1.674, "N129": 1.77}, "iao_charge": 1.75, "Si 2p shift, eV": {"HSE06": 3.95, "r²SCAN": 4.04, "PBEsol": 3.63}, "parts_of_PBEsol's_shift_eV": {"initial_state": 1.95, "final_state": 1.68}}, {"atom": "O222", "place": "0.6 Å into the amorphous Si₄O₅N₂ from interface 1", "bonds_angstrom": {"Si180": 1.625, "Si109": 1.649}, "bond_angles_degrees": [168], "iao_charge": -0.9, "O 1s shift, eV": {"HSE06": -0.78, "r²SCAN": -0.79, "PBEsol": -0.77}, "parts_of_PBEsol's_shift_eV": {"initial_state": 0.08, "final_state": -0.85}}], "with_the_defect": [{"charge": "+1", "net_spin_moment_mu_B": 0, "Fermi levels at which our DFT code's HSE06 has it lowest of the charges that stayed at the defect, in eV over the valence edge of Si where that layer comes nearest, in a gap of 1.13 eV": [0.0], "place": "0.1 Å into the Si from interface 1", "new_bonds_angstrom": {"Si109–H119": 1.69, "Si110–Si169": 2.43, "Si110–H237": 1.5}, "broken_bonds_angstrom": {"Si109–Si110": 3.97}, "atoms_with_a_hole": [{"atom": "Si110", "which": "bonded to the added H", "place": "0.8 Å into the Si from interface 1", "bonds_angstrom": {"H237": 1.505, "Si101": 2.362, "Si102": 2.391, "Si169": 2.431}, "iao_charge": 0.01, "Si 2p shift, eV": {"HSE06": 0.76, "PBEsol": 0.61}, "parts_of_PBEsol's_shift_eV": {"initial_state": 0.4, "final_state": 0.21}, "change_eV": {"HSE06": -0.29, "r²SCAN": -0.32, "PBEsol": -0.32}, "parts_of_PBEsol's_change_eV": {"initial_state": -0.25, "final_state": -0.07}}, {"atom": "Si169", "which": "2.1 Å from the defect's centre", "place": "1.5 Å into the amorphous Si₄O₅N₂ from interface 1", "bonds_angstrom": {"O223": 1.649, "O206": 1.682, "N129": 1.794, "Si110": 2.431}, "iao_charge": 1.39, "Si 2p shift, eV": {"HSE06": 3.63, "r²SCAN": 3.64, "PBEsol": 3.27}, "parts_of_PBEsol's_shift_eV": {"initial_state": 2.27, "final_state": 1.0}, "change_eV": {"HSE06": -0.32, "r²SCAN": -0.4, "PBEsol": -0.36}, "parts_of_PBEsol's_change_eV": {"initial_state": 0.33, "final_state": -0.69}}, {"atom": "O222", "which": "3.4 Å from the defect's centre", "place": "0.6 Å into the amorphous Si₄O₅N₂ from interface 1", "bonds_angstrom": {"Si109": 1.613, "Si180": 1.639}, "bond_angles_degrees": [152], "iao_charge": -0.89, "O 1s shift, eV": {"HSE06": -0.04, "r²SCAN": -0.13, "PBEsol": -0.19}, "parts_of_PBEsol's_shift_eV": {"final_state": -0.92}, "change_eV": {"r²SCAN": 0.66, "PBEsol": 0.58}, "parts_of_PBEsol's_change_eV": {"initial_state": 0.65, "final_state": -0.07}}], "near_atoms_angstrom": {"Si110": [0.12, 0.52, -0.69], "H237": [0.16, -0.94, -0.32], "Si169": [0.22, 1.47, 1.54], "O206": [-0.27, 0.19, 2.52], "Si101": [-1.67, 0.59, -2.23], "Si102": [2.14, 0.68, -1.96], "O231": [-2.05, -1.56, 1.53], "O223": [1.84, 1.78, 1.56], "Si176": [-1.15, -1.21, 2.83], "O222": [0.44, -3.32, 0.63], "N131": [-3.33, 0.72, 0.54], "Si109": [0.16, -3.45, -0.95], "N129": [-0.41, 3.09, 2.01], "O191": [-0.24, -2.6, 3.01], "Si92": [-1.7, -1.36, -3.54], "Si95": [2.08, -1.16, -3.51], "Si100": [-1.91, -3.3, -2.11], "Si105": [2.13, -3.12, -2.2], "O203": [-2.72, 2.11, 2.85]}, "PBEsol's initial-state changes of the near atoms' lines, with no hole, eV": {"Si110 2p": -0.25, "Si169 2p": 0.33, "O206 1s": 0.41, "Si101 2p": 0.51, "Si102 2p": 0.44, "O231 1s": 0.22, "O223 1s": 0.36, "Si176 2p": 0.37, "O222 1s": 0.65, "N131 1s": 0.31, "Si109 2p": 0.84, "N129 1s": 0.44, "O191 1s": 0.42, "Si92 2p": 0.5, "Si95 2p": 0.43, "Si100 2p": 0.43, "Si105 2p": 0.44, "O203 1s": 0.25}}, {"charge": "0", "net_spin_moment_mu_B": 1, "hirshfeld_spins_in_dft's_HSE06": {"Si110": 0.48}, "place": "0.3 Å into the amorphous Si₄O₅N₂ from interface 1", "new_bonds_angstrom": {"Si169–H237": 1.47}, "atoms_with_a_hole": [{"atom": "Si110", "which": "2.1 Å from the defect's centre", "place": "1.2 Å into the Si from interface 1", "bonds_angstrom": {"Si101": 2.337, "Si102": 2.35, "Si109": 2.395}, "bond_angles_degrees": [110, 111, 113], "iao_charge": -0.06}, {"atom": "Si169", "which": "bonded to the added H", "place": "1.7 Å into the amorphous Si₄O₅N₂ from interface 1", "bonds_angstrom": {"H237": 1.473, "O223": 1.644, "O206": 1.675, "N129": 1.761}, "iao_charge": 1.49, "Si 2p shift, eV": {"HSE06": 3.32, "r²SCAN": 3.39, "PBEsol": 3.01}, "parts_of_PBEsol's_shift_eV": {"initial_state": 1.62, "final_state": 1.39}, "change_eV": {"HSE06": -0.63, "r²SCAN": -0.65, "PBEsol": -0.62}, "parts_of_PBEsol's_change_eV": {"initial_state": -0.33, "final_state": -0.29}}, {"atom": "O222", "which": "4.4 Å from the defect's centre", "place": "0.5 Å into the amorphous Si₄O₅N₂ from interface 1", "bonds_angstrom": {"Si180": 1.622, "Si109": 1.647}, "bond_angles_degrees": [168], "iao_charge": -0.9, "O 1s shift, eV": {"HSE06": -0.8, "r²SCAN": -0.82, "PBEsol": -0.8}, "parts_of_PBEsol's_shift_eV": {"initial_state": 0.06, "final_state": -0.86}, "change_eV": {"HSE06": -0.03, "r²SCAN": -0.03, "PBEsol": -0.02}, "parts_of_PBEsol's_change_eV": {"initial_state": -0.02, "final_state": 0.0}}], "near_atoms_angstrom": {"H237": [-0.16, 0.2, 0.07], "Si169": [0.46, 0.47, 1.38], "Si110": [0.55, -1.41, -1.49], "O206": [0.08, -0.88, 2.29], "O223": [2.07, 0.7], "N129": [-0.05, 2.08, 1.87], "N131": [-3.02, -0.4, 0.13], "Si101": [-1.31, -0.68, -2.7], "O231": [-1.68, -2.6, 1.16], "Si176": [-0.8, -2.3, 2.49], "Si102": [2.53, -0.6, -2.45], "O203": [-2.42, 1.05, 2.46], "Si165": [-3.42, 0.92], "Si116": [-3.29, -0.95, -1.51], "Si118": [0.59, 3.53, 1.1], "Si178": [-3.1, -2.03, 0.66], "Si112": [0.51, 3.69, -1.25], "Si171": [-1.39, 2.24, 2.93], "O187": [-3.33, 2.2, 0.16], "O222": [0.76, -4.34, 0.22]}, "PBEsol's initial-state changes of the near atoms' lines, with no hole, eV": {"Si169 2p": -0.33, "Si110 2p": -0.59, "O206 1s": 0.11, "O223 1s": 0.15, "N129 1s": -0.1, "N131 1s": 0.1, "Si101 2p": 0.17, "O231 1s": -0.01, "Si176 2p": 0.05, "Si102 2p": 0.1, "O203 1s": 0.08, "Si165 2p": 0.08, "Si116 2p": 0.03, "Si118 2p": -0.03, "Si178 2p": 0.01, "Si112 2p": 0.03, "Si171 2p": -0.01, "O187 1s": 0.04}}, {"charge": "−1", "net_spin_moment_mu_B": 0, "place": "2.1 Å into the amorphous Si₄O₅N₂ from interface 1", "new_bonds_angstrom": {"Si169–H237": 1.47}, "atoms_with_a_hole": [{"atom": "Si110", "which": "3.2 Å from the defect's centre", "place": "0.8 Å into the Si from interface 1", "bonds_angstrom": {"Si101": 2.374, "Si102": 2.393, "Si109": 2.443}, "bond_angles_degrees": [99, 100, 101], "iao_charge": -0.32, "Si 2p shift, eV": {"HSE06": -1.36, "r²SCAN": -1.33, "PBEsol": -1.15}, "parts_of_PBEsol's_shift_eV": {"initial_state": -1.08, "final_state": -0.07}, "change_eV": {"HSE06": -2.41, "r²SCAN": -2.39, "PBEsol": -2.08}, "parts_of_PBEsol's_change_eV": {"initial_state": -1.73, "final_state": -0.35}}, {"atom": "Si169", "which": "bonded to the added H", "place": "2.5 Å into the amorphous Si₄O₅N₂ from interface 1", "bonds_angstrom": {"H237": 1.468, "O223": 1.651, "O206": 1.672, "N129": 1.781}, "iao_charge": 1.47, "Si 2p shift, eV": {"HSE06": 3.07, "r²SCAN": 3.15, "PBEsol": 2.8}, "parts_of_PBEsol's_shift_eV": {"initial_state": 1.22, "final_state": 1.58}, "change_eV": {"HSE06": -0.88, "r²SCAN": -0.89, "PBEsol": -0.83}, "parts_of_PBEsol's_change_eV": {"initial_state": -0.72, "final_state": -0.11}}, {"atom": "O222", "which": "4.8 Å from the defect's centre", "place": "0.5 Å into the amorphous Si₄O₅N₂ from interface 1", "bonds_angstrom": {"Si180": 1.613, "Si109": 1.669}, "bond_angles_degrees": [168], "iao_charge": -0.9, "O 1s shift, eV": {"HSE06": -1.26, "r²SCAN": -1.25, "PBEsol": -1.17}, "parts_of_PBEsol's_shift_eV": {"initial_state": -0.3, "final_state": -0.87}, "change_eV": {"HSE06": -0.49, "r²SCAN": -0.46, "PBEsol": -0.39}, "parts_of_PBEsol's_change_eV": {"initial_state": -0.38, "final_state": -0.01}}], "near_atoms_angstrom": {"Si169": [0.08, 0.31, 0.45], "O206": [-0.72, -1.16, 0.54], "O223": [1.34, 0.49, -0.59], "H237": [0.62, 0.41, 1.81], "N129": [-0.82, 1.82, 0.15], "Si160": [2.41, 1.73, -0.56], "Si176": [-1.59, -2.55, 0.74], "Si110": [-0.28, -1.39, -2.83], "Si171": [-2.18, 2.02, 1.17], "O215": [3.37, 1.46, 0.72], "O212": [-1.61, 2.18, 2.7], "O231": [-2.5, -2.86, -0.56], "N131": [-3.79, -0.61, -1.61], "H148": [0.89, 3.82, 2.02], "O194": [1.2, -0.16, 4.32], "Si102": [1.64, -0.84, -4.14], "O222": [-0.03, -4.56, -1.54], "Si109": [-0.28, -3.82, -3.02], "Si101": [-2.0, -0.91, -4.38], "O190": [3.6, -0.83, 3.34]}, "PBEsol's initial-state changes of the near atoms' lines, with no hole, eV": {"Si169 2p": -0.72, "O206 1s": -0.31, "O223 1s": -0.25, "N129 1s": -0.39, "Si160 2p": -0.23, "Si176 2p": -0.28, "Si110 2p": -1.73, "Si171 2p": -0.3, "O215 1s": -0.16, "O212 1s": -0.2, "O231 1s": -0.3, "N131 1s": -0.21, "O194 1s": -0.11, "Si102 2p": -0.41, "Si109 2p": -0.54, "Si101 2p": -0.31, "O190 1s": -0.1}}], "agreement_of_the_functionals_on_the_changes": {"margin": 0.1, "all methods": {"on_each_atom's_sign": {"agree": 7, "disagree": 0, "too_close_to_tell": 1}, "on_each_pair's_order": {"agree": 25, "disagree": 0, "too_close_to_tell": 3}}, "r²SCAN against HSE06": {"on_each_atom's_sign": {"agree": 7, "disagree": 0, "too_close_to_tell": 1}, "on_each_pair's_order": {"agree": 26, "disagree": 0, "too_close_to_tell": 2}, "mean_difference": -0.02, "mean_absolute_difference_as_percent_of_the_mean_size": 4.5, "mean_absolute_difference_in_changes_between_atoms_as_percent_of_their_mean_size": 4.8}, "PBEsol against HSE06": {"on_each_atom's_sign": {"agree": 7, "disagree": 0, "too_close_to_tell": 1}, "on_each_pair's_order": {"agree": 25, "disagree": 0, "too_close_to_tell": 3}, "mean_difference": 0.035, "mean_absolute_difference_as_percent_of_the_mean_size": 12.5, "mean_absolute_difference_in_changes_between_atoms_as_percent_of_their_mean_size": 15.7}}, "median minutes for one hole on 32 CPUs, with each functional starting from the last one's orbitals": {"PBEsol": 2.7, "r²SCAN": 3.8, "HSE06": 15.8}, "run_times": ["single points of the ground state in VASP, in PBEsol, then r²SCAN, then HSE06, 4 runs (236 atoms): 1,666 to 3,993 s each on 32 vCPUs (AMD EPYC, Intel Xeon).", "single points with a core hole in VASP, in PBEsol, then r²SCAN, then HSE06, 18 runs (236 atoms): 923 to 2,983 s each on 32 vCPUs (AMD EPYC, Intel Xeon).", "single points with a core hole in VASP, in PBEsol, then r²SCAN (236 atoms): 1,031 s on 32 vCPUs (Intel Xeon)."]}